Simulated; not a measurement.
{"series": "Wet etching of Si(SiH₃)₃–H, with 2 further water molecules", "what_changes": "the etchant", "about": "These values are gathered from the members' own records, and the series may have further members that aren't given here. A pair of members is compared in the methods that have both. The methods disagree on it if two put it in opposite orders, each by more than any stated margin, and it's otherwise too close to tell if one is within that margin. Signs are counted likewise. A percentage is null where the mean size is within the margin. Agreement between methods doesn't show that they're right.", "quantities": [{"quantity": "the free-energy barrier at 25 °C, in kJ/mol, as the largest rise from the separate reactants, their complex or an intermediate", "methods_and_checks": ["Each cluster is a free molecule, whose name gives the bond that breaks after a dash, or as atoms 1 and 2 of its SMILES, and one step's rate isn't a film's etch rate. The functionals' values are def2-TZVPD single points by PySCF 2.15.1, in SMD water unless another continuum is named, on B3LYP-D4's structures, which a learned potential proposed, and with B3LYP-D4's vibrations. Any CCSD(T) is Psi4 1.11's DLPNO, with MP2's correction to the basis limit and ωB97M-V's solvation. The separate reactants are the cluster alone, and the etchant with its waters, each at 1 mol/L but for water, which is pure. Every method's barrier is along the path whose top is the lowest found by ωB97M-V, though it may start from a minimum beside that path, and every method's highest free energy is on that same path, which needn't be the lowest by the other methods. These calculations missed their check against measurements. ωB97M-V's barriers are 13 kJ/mol (17%) off on average for molecules in water, and order 49 of 53 clearly different pairs rightly, but its differences are about as far off as the measured ones are large. Against films' etch rates it's 27 kJ/mol (30%) off for Si, Ge and their compounds, and 44 (54%) too low for metals' oxides. It orders only 24 of 35 clear pairs of films rightly, and wrongly makes nitride faster than silica in dilute HF, and Ge slower than Si in H₂O₂.", {"for": ["OH⁻"], "about": "Water's own path also runs in such a bath, so a barrier above water's doesn't mean that this etchant slows the step."}, {"for": ["H₂O₂, as an oxidant", "HO₂⁻, as an oxidant"], "about": "In our oxidations by peroxides, ωB97M-V is on average 14 kJ/mol (about 12% of the barrier) above CCSD(T) at 100 highest saddles whose O–O is over 1.7 Å, by up to 49, but on average level with it at 292 shorter ones. So a barrier with a long O–O is probably too high, and its choice between two mechanisms with unlike O–O lengths is unreliable."}, {"for": ["H₂O₂, as an oxidant", "HO₂⁻, as an oxidant"], "about": "The products' complex is the lowest oxidised form that was found, which may lie further steps beyond the last saddle."}], "members": [{"member": "water", "note": "Direct.", "ωB97M-V": 157.8, "PBE0-D3(BJ)": 142.4, "r²SCAN-D4": 131.6, "LC-ωPBE-D3(BJ)": 163.0, "CCSD(T)": 172.8, "ωB97M-V in C-PCM": 164.1}, {"member": "OH⁻", "note": "Associative.", "ωB97M-V": 64.7, "PBE0-D3(BJ)": 62.1, "r²SCAN-D4": 59.6, "LC-ωPBE-D3(BJ)": 71.7, "CCSD(T)": 75.6, "ωB97M-V in C-PCM": 56.6}, {"member": "HF", "note": "Associative.", "ωB97M-V": 134.1, "PBE0-D3(BJ)": 125.5, "r²SCAN-D4": 113.3, "LC-ωPBE-D3(BJ)": 141.6, "CCSD(T)": 150.0, "ωB97M-V in C-PCM": 148.1}, {"member": "F⁻", "note": "Associative.", "ωB97M-V": 99.8, "PBE0-D3(BJ)": 103.0, "r²SCAN-D4": 92.0, "LC-ωPBE-D3(BJ)": 108.3, "CCSD(T)": 109.2, "ωB97M-V in C-PCM": 109.5}, {"member": "H₂O₂, as an oxidant", "note": "Oxidation in several steps. Its record lists a doubt.", "ωB97M-V": 149.4, "PBE0-D3(BJ)": 137.0, "LC-ωPBE-D3(BJ)": 170.8, "CCSD(T)": 153.5, "ωB97M-V in C-PCM": 152.3}, {"member": "HO₂⁻, as an oxidant", "note": "Oxidation in several steps.", "ωB97M-V": 98.5, "PBE0-D3(BJ)": 81.4, "r²SCAN-D4": 45.8, "LC-ωPBE-D3(BJ)": 127.2, "CCSD(T)": 83.5, "ωB97M-V in C-PCM": 88.8}]}, {"quantity": "the path's highest free energy above the separate reactants at 25 °C, in kJ/mol", "methods_and_checks": ["Each cluster is a free molecule, whose name gives the bond that breaks after a dash, or as atoms 1 and 2 of its SMILES, and one step's rate isn't a film's etch rate. The functionals' values are def2-TZVPD single points by PySCF 2.15.1, in SMD water unless another continuum is named, on B3LYP-D4's structures, which a learned potential proposed, and with B3LYP-D4's vibrations. Any CCSD(T) is Psi4 1.11's DLPNO, with MP2's correction to the basis limit and ωB97M-V's solvation. The separate reactants are the cluster alone, and the etchant with its waters, each at 1 mol/L but for water, which is pure. Every method's barrier is along the path whose top is the lowest found by ωB97M-V, though it may start from a minimum beside that path, and every method's highest free energy is on that same path, which needn't be the lowest by the other methods. These calculations missed their check against measurements. ωB97M-V's barriers are 13 kJ/mol (17%) off on average for molecules in water, and order 49 of 53 clearly different pairs rightly, but its differences are about as far off as the measured ones are large. Against films' etch rates it's 27 kJ/mol (30%) off for Si, Ge and their compounds, and 44 (54%) too low for metals' oxides. It orders only 24 of 35 clear pairs of films rightly, and wrongly makes nitride faster than silica in dilute HF, and Ge slower than Si in H₂O₂.", {"for": ["OH⁻"], "about": "Water's own path also runs in such a bath, so a barrier above water's doesn't mean that this etchant slows the step."}, {"for": ["H₂O₂, as an oxidant", "HO₂⁻, as an oxidant"], "about": "In our oxidations by peroxides, ωB97M-V is on average 14 kJ/mol (about 12% of the barrier) above CCSD(T) at 100 highest saddles whose O–O is over 1.7 Å, by up to 49, but on average level with it at 292 shorter ones. So a barrier with a long O–O is probably too high, and its choice between two mechanisms with unlike O–O lengths is unreliable."}, {"for": ["H₂O₂, as an oxidant", "HO₂⁻, as an oxidant"], "about": "The products' complex is the lowest oxidised form that was found, which may lie further steps beyond the last saddle."}], "members": [{"member": "water", "ωB97M-V": 157.8, "PBE0-D3(BJ)": 142.4, "r²SCAN-D4": 131.6, "LC-ωPBE-D3(BJ)": 163.0, "CCSD(T)": 172.8, "ωB97M-V in C-PCM": 164.1}, {"member": "OH⁻", "ωB97M-V": 64.7, "PBE0-D3(BJ)": 62.1, "r²SCAN-D4": 59.6, "LC-ωPBE-D3(BJ)": 71.7, "CCSD(T)": 75.6, "ωB97M-V in C-PCM": 56.6}, {"member": "HF", "ωB97M-V": 134.1, "PBE0-D3(BJ)": 125.5, "r²SCAN-D4": 113.3, "LC-ωPBE-D3(BJ)": 141.6, "CCSD(T)": 150.0, "ωB97M-V in C-PCM": 148.1}, {"member": "F⁻", "ωB97M-V": 99.8, "PBE0-D3(BJ)": 103.0, "r²SCAN-D4": 92.0, "LC-ωPBE-D3(BJ)": 108.3, "CCSD(T)": 109.2, "ωB97M-V in C-PCM": 109.5}, {"member": "H₂O₂, as an oxidant", "ωB97M-V": 149.4, "PBE0-D3(BJ)": 137.0, "LC-ωPBE-D3(BJ)": 170.8, "CCSD(T)": 153.5, "ωB97M-V in C-PCM": 152.3}, {"member": "HO₂⁻, as an oxidant", "ωB97M-V": 98.5, "PBE0-D3(BJ)": 81.4, "r²SCAN-D4": 45.8, "LC-ωPBE-D3(BJ)": 127.2, "CCSD(T)": 83.5, "ωB97M-V in C-PCM": 88.8}]}, {"quantity": "the free energy of the whole reaction with the neutral reagent, between separate molecules with no explicit water at 25 °C, in kJ/mol", "methods_and_checks": ["Each cluster is a free molecule, whose name gives the bond that breaks after a dash, or as atoms 1 and 2 of its SMILES, and one step's rate isn't a film's etch rate. The functionals' values are def2-TZVPD single points by PySCF 2.15.1, in SMD water unless another continuum is named, on B3LYP-D4's structures, which a learned potential proposed, and with B3LYP-D4's vibrations. Any CCSD(T) is Psi4 1.11's DLPNO, with MP2's correction to the basis limit and ωB97M-V's solvation. The separate reactants are the cluster alone, and the etchant with its waters, each at 1 mol/L but for water, which is pure.", "Against eight measured equilibria, ωB97M-V's net reactions are 28 kJ/mol (109%) too favourable for the four in which HF replaces a borate's OH, and 6 (47%) off on average for the rest.", {"for": ["HF"], "about": "Against the NBS tables (Wagman et al., J. Phys. Chem. Ref. Data 11, Suppl. 2, 1982), ωB97M-V in SMD hydrates a lone HF 14 kJ/mol (43%) too weakly, and a water 4 kJ/mol (16%) too strongly, which by itself makes the side with HF too high."}], "members": [{"member": "water", "ωB97M-V": -34.3, "PBE0-D3(BJ)": -27.4, "r²SCAN-D4": -38.5, "LC-ωPBE-D3(BJ)": -30.3, "CCSD(T)": -31.4, "ωB97M-V in C-PCM": -41.6}, {"member": "HF", "ωB97M-V": -65.8, "PBE0-D3(BJ)": -56.1, "r²SCAN-D4": -70.6, "LC-ωPBE-D3(BJ)": -60.0, "CCSD(T)": -62.2, "ωB97M-V in C-PCM": -70.2}, {"member": "H₂O₂, as an oxidant", "ωB97M-V": -391.8, "PBE0-D3(BJ)": -385.7, "r²SCAN-D4": -387.7, "LC-ωPBE-D3(BJ)": -392.3, "CCSD(T)": -401.8, "ωB97M-V in C-PCM": -389.2}], "agreement": {"margin": 4.0, "all methods": {"on_each_member's_sign": {"agree": 3, "disagree": 0}, "on_each_pair's_order": {"agree": 3, "disagree": 0}}, "PBE0-D3(BJ) against ωB97M-V": {"on_each_member's_sign": {"agree": 3, "disagree": 0}, "on_each_pair's_order": {"agree": 3, "disagree": 0}, "mean_difference": 7.57, "mean_absolute_difference_as_percent_of_the_mean_size": 4.6, "mean_absolute_difference_in_changes_between_members_as_percent_of_their_mean_size": 1.0}, "r²SCAN-D4 against ωB97M-V": {"on_each_member's_sign": {"agree": 3, "disagree": 0}, "on_each_pair's_order": {"agree": 3, "disagree": 0}, "mean_difference": -1.63, "mean_absolute_difference_as_percent_of_the_mean_size": 2.7, "mean_absolute_difference_in_changes_between_members_as_percent_of_their_mean_size": 2.5}, "LC-ωPBE-D3(BJ) against ωB97M-V": {"on_each_member's_sign": {"agree": 3, "disagree": 0}, "on_each_pair's_order": {"agree": 3, "disagree": 0}, "mean_difference": 3.1, "mean_absolute_difference_as_percent_of_the_mean_size": 2.1, "mean_absolute_difference_in_changes_between_members_as_percent_of_their_mean_size": 1.8}, "CCSD(T) against ωB97M-V": {"on_each_member's_sign": {"agree": 3, "disagree": 0}, "on_each_pair's_order": {"agree": 3, "disagree": 0}, "mean_difference": -1.17, "mean_absolute_difference_as_percent_of_the_mean_size": 3.4, "mean_absolute_difference_in_changes_between_members_as_percent_of_their_mean_size": 3.8}, "ωB97M-V in C-PCM against ωB97M-V": {"on_each_member's_sign": {"agree": 3, "disagree": 0}, "on_each_pair's_order": {"agree": 3, "disagree": 0}, "mean_difference": -3.03, "mean_absolute_difference_as_percent_of_the_mean_size": 2.9, "mean_absolute_difference_in_changes_between_members_as_percent_of_their_mean_size": 2.8}}}]}